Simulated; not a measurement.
{"fragment": "N2H4", "formula": "H4N2", "covered_by": "O*, 7 in the cell, or 6.2 a nm²", "face": "Mo(110)", "about": "Part of a network of reactions for the thermal atomic layer deposition of Mo on itself. The slab was cut from the crystal at rev-vdW-DF2's lattice (a = 3.149 Å), and is 6.7 Å thick, with its lowest 50% of atoms held. In rev-vdW-DF2's tests of this slab with Cl, CO and an adatom, a finer k-mesh than the energies' moved an energy of adsorption by up to 0.03 eV (1.5%), a wider cell (where the site was the same) by 0.02 eV (0.8%), and more held layers by 0.02 eV (0.9%), where the percentages are of those energies' mean size. ", "method": "Plane-wave PAW DFT in our DFT code. rev-vdW-DF2 made the structures and vibrations, from starts that learned potentials proposed, and r²SCAN+rVV10, optB88-vdW and RPBE are single points on those structures. optB88-vdW is close kin to rev-vdW-DF2, so their agreement shows little. RPBE has no dispersion, so it binds large fragments too weakly, to the slab and to each other. A star marks what is adsorbed. Energies are electronic, with no zero-point energy unless they say so. PET-MAD ran with D3 dispersion. The slab is Mo64, with its lowest 32 atoms held, in a cell of 1.12 nm² by 22.5 Å, with a dipole correction. Its k-mesh is 2×2 shifted for structures and 3×3 for energies, which are extrapolated from a Gaussian smearing of 0.2 eV. Each energy had a search for lower electronic states. rev-vdW-DF2's also tested for a magnet, and the other methods have spin only where it found one. In a bond or a structure the slab's atoms are marked (s) and the layer's (l), and z is from the slab's highest atom under the layer alone. Atoms count as bonded within 1.22 times the sum of their covalent radii plus 0.1 Å, and hollows of different stacking aren't told apart. Wavenumbers are with the slab held still, so by the reduced mass the stretch of a bond to one of its atoms is too low, by up to about half where that atom is much the lighter. The layer is held still too, so the stretch of a heavy atom's bond to one of its light atoms can be several times too low. The layer's copies are spectators, and whatever the equation names is added to them. Every structure has that same count, which stay whole on the slab but are arranged anew, and its energy is taken against the layer alone, as its own search arranged it, which needn't be the lowest way. What is added can squeeze the spectators into the rest of a small cell, which can cost more than on a wide face at this coverage. Only a metal atom that is added, bare or in a complex, may bond to spectators, and not if one of its ligands is their like. Any other bond to one counts as another species, and so as another step. Whether such a layer would form, or last at a process's temperature, isn't tested here.", "the_layer_alone_in_rev-vdW-DF2": {"copies_by_their_bonds": {"O to 3 Mo": 7}}, "known_errors": ["Against 9 binding energies of H, O and small molecules on Ru, Rh and Ir, derived from measurements, the mean absolute error was 0.33 eV (29% of the mean size) in rev-vdW-DF2, 0.49 (43%) in r²SCAN+rVV10, 0.33 (29%) in optB88-vdW and 0.29 (25%) in RPBE. In rev-vdW-DF2, all of them were too strong. RPBE's error is mostly that of NH₃ and two alkanes, which it binds too weakly or not at all. In rev-vdW-DF2, 7 differences between them of over 0.2 eV (0.61 on average) were 25% off, and 100% had the right sign. So rev-vdW-DF2 missed our pass mark (0.2 eV and 25%, with differences under 50% off and 85% right in sign). Trends between faces are barely tested. No measured case had a halogen, a precursor or a large ligand, or was on Mo or a compound.", "That check is of clean faces. Among spectators only two values were checked, water's binding among O on Ru and CO's barrier to burning among O on Rh (with 0.44 of a layer, against the measured 0.5), and the mean absolute error was 0.18 eV (20% of the mean size) in rev-vdW-DF2, 0.33 (37%) in r²SCAN+rVV10, 0.18 (21%) in optB88-vdW and 0.27 (30%) in RPBE. These are too few for a pass.", "A lower arrangement may exist. A fragment that is no step's reactant has seldom had such a start.", "Of 161 random states and tops on covered faces, a search twice as long from another seed found one lower by over 0.1 eV for 29 (18%), by 1.12 eV at most, and only a higher one for 25. It found one for 1 of the 2 that had none.", "In 14 random cases with no spin in the narrower cells, VASP's r²SCAN+rVV10 gave the saddles' heights over their two ends within 0.008 eV of this program's on average (1.0% of their mean size), and 0.04 eV at worst."], "search": "The learned potential PET-MAD relaxed 72 starts, and then 32 changes to the lowest. Another learned potential relaxed the lowest again. DFT relaxed 4 of the proposed structures.", "reaction": "N2H4(g) → N2H4*", "its_energy_eV": {"covered": {"rev-vdW-DF2": -1.65, "r²SCAN+rVV10": -1.8, "optB88-vdW": -1.65, "RPBE": -0.68, "range": "1.12 eV, 78% of their mean size (0.15 eV without RPBE)", "signs": "agree"}, "clean": {"rev-vdW-DF2": -1.73, "r²SCAN+rVV10": -1.88, "optB88-vdW": -1.71, "RPBE": -0.91}}, "rise_from_the_clean_face_eV": {"rev-vdW-DF2": 0.08, "r²SCAN+rVV10": 0.08, "optB88-vdW": 0.07, "RPBE": 0.24, "range": "0.17 eV, 145% of their mean size (0.01 eV without RPBE)", "signs": "agree"}, "in_rev-vdW-DF2": {"bonded": "N to 1 Mo (×2)", "bonded_on_the_clean_face": "N to 1 Mo (×2)", "bonds_to_the_slab_Å": {"N1–Mo(s)": [2.31], "N4–Mo(s)": [2.35]}, "own_bonds_Å": {"N1–H2": 1.03, "N1–H3": 1.03, "N1–N4": 1.47, "N4–H5": 1.03, "N4–H6": 1.03}, "bader_charge_e": 0.14, "bader_charges_e": {"N1": -0.73, "H2": 0.39, "H3": 0.42, "N4": -0.71, "H5": 0.4, "H6": 0.38}, "work_function_eV": {"the_layer_alone": 5.21, "with_it": 4.0}, "wavenumbers_cm-1": "159 169 205 281 364 520 597 888 1086 1108 1177 1346 1528 1554 3241 3294 3323 3383", "to_the_nearest_spectators_Å": ["H3–O(l) 2.12", "H5–O(l) 2.36", "N4–O(l) 4.30"], "structure_Å": "N1 0.00 0.00 2.15; H2 0.62 -0.44 2.84; H3 -0.98 -0.19 2.39; N4 0.14 1.46 2.15; H5 1.15 1.66 2.27; H6 -0.37 1.87 2.94; Mo(s) 0.23 -0.65 -0.06; Mo(s) -0.81 2.09 0.10; O(l) -2.25 0.99 1.17; O(l) 3.15 1.13 1.14; O(l) -0.22 5.62 1.13"}, "run_times": ["a search for a fragment's layers with the learned potential PET-MAD (89 atoms): 1,288 s on 16 vCPUs (AMD EPYC).", "anneals by molecular dynamics, and relaxations with a learned potential, and not DFT (71 atoms): 128 s on one shared H100.", "relaxations with a learned potential, and not DFT, 2 runs (71 to 77 atoms): 1 s each on one shared H100.", "rev-vdW-DF2 relaxation of a slab in our DFT code, 8 runs (71 to 77 atoms): 40 to 98 s each on 16 vCPUs (AMD EPYC).", "rev-vdW-DF2 single point on a slab in our DFT code, with a search for lower electronic states, 3 runs (71 to 77 atoms): 17 to 315 s each on 16 vCPUs (AMD EPYC).", "a search for a fragment's poses with the learned potential PET-MAD (70 atoms): 176 s on 16 vCPUs (AMD EPYC).", "a search for a fragment's poses among spectators with the learned potential PET-MAD (77 atoms): 263 s on 16 vCPUs (AMD EPYC).", "r²SCAN+rVV10 single point on a slab in our DFT code, with a search for lower electronic states, 2 runs (71 to 77 atoms): 104 to 325 s each on 16 vCPUs (AMD EPYC, Intel Xeon).", "optB88-vdW single point on a slab in our DFT code, with a search for lower electronic states, 2 runs (71 to 77 atoms): 40 to 49 s each on 16 vCPUs (AMD EPYC).", "RPBE single point on a slab in our DFT code, with a search for lower electronic states, 2 runs (71 to 77 atoms): 34 to 148 s each on 16 vCPUs (AMD EPYC, Intel Xeon).", "rev-vdW-DF2 force constants of an adsorbate by finite differences in our DFT code (77 atoms): 1,080 s on 16 vCPUs (Intel Xeon)."]}